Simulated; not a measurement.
{"formula": "Mn2RhGa", "space_group": "F-43m", "property": "magnetic ground state among collinear orders", "method": {"name": "r²SCAN", "program": "dft", "known_error": "On metals of V to Ni other than oxides and halides in our tests, it told rightly whether a magnet has a net moment or is an antiferromagnet in 82 of 96, made strong magnets' net moments 14% too large on average, and gave moments to 13 of 22 that have no magnetic order. Its competing phases and elements may have used any of our builds. Put on one zero, their energies agreed within 0.13 meV per atom in nine of ten, but about one magnetic run in fifty ended in another state."}, "notes": ["The moments are spins alone, and a site's is that within a sphere whose radius is about 0.4 of its atom's shortest bond.", "A label such as Mn1 counts that element's sites, in the structure's order.", "Moments that are too large can reverse the polarisation's sign, as they do in iron.", "In our tests r²SCAN made most magnetic metals' net moments too large, a few by over half. A weak moment can be several times too large, and even a large one may not be real.", "r²SCAN's large moments on Mn made several metals' volumes over 5% too large in our tests."], "caution": "Some of these results are doubtful; see the notes after them.", "values": {"magnetic_order": "ferrimagnetic", "kind_of_order_is_decided_in_this_method": true, "net_moment_μB_per_formula_unit": 0.67, "magnetisation_T": 0.14, "site_moments_μB": {"Mn1": -3.56, "Mn2": 3.85, "Rh": 0.2, "Ga": 0.05}, "spin_polarisation_at_fermi_level_percent": -4, "list_of_orders": [{"order": "the ground state's order (spins opposed in all of the Mn1–Mn2 pairs at 2.64 Å, none of the Mn1–Mn1 pairs at 4.31 Å and none of the Mn2–Mn2 pairs at 4.31 Å)", "energy_meV_per_magnetic_atom": -30}, {"order": "spins opposed in 3/4 of the Mn1–Mn2 pairs at 2.64 Å, half of the Mn1–Mn1 pairs at 4.31 Å and half of the Mn2–Mn2 pairs at 4.31 Å", "energy_meV_per_magnetic_atom": -15.9}, {"order": "parallel spins", "energy_meV_per_magnetic_atom": 0}]}, "structure": {"cell": {"a": 6.059}, "sites": [["Mn", "4a", 0, 0, 0], ["Mn", "4c", 0.25, 0.25, 0.25], ["Rh", "4b", 0.5, 0.5, 0.5], ["Ga", "4d", 0.75, 0.75, 0.75]], "relaxed_in": "r²SCAN", "starting_structure": "a calculated one from the Alexandria database"}, "ground_state": {"method": "r²SCAN", "program": "dft", "energy_above_hull_meV_per_atom": 4}, "notes_on_the_results": {"notes": ["By their coarse meshes of k-points, the list's energies can be several meV off.", "The polarisation is averaged over about 0.1 eV, and is negative since it favours the minority spin.", "In a separate calculation of its elastic constants at 0 K, a strain lowered the structure's energy, so it came out mechanically unstable. These values are for it undistorted.", "Spins are opposed in all of the Mn1–Mn2 pairs at 2.62 Å.", "This is the lowest state found from nine collinear starts. The list's distances and energies, per Mn, are from rougher runs with fewer k-points, on the structure relaxed from parallel spins. With the two compared states relaxed and with the full k-points, this state lies 30 meV per Mn below parallel spins. The list leaves out further states, from +9.4 up."]}}